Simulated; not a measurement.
{"formula": "GeTe2", "space_group": "C2/c", "property": "surface energy and work function", "of": {"face": "(0 0 1)", "termination": "half a plane of Ge, with Te at 0.72 Å beneath it as cut"}, "method": {"name": "r²SCAN+rVV10 on a slab", "program": "dft"}, "notes": ["The cut leaves half of one plane on each side, and a face that ends in a whole plane can have very different values.", "The cut breaks 5.3 Ge–Te (2.60 to 2.61 Å) bonds per nm², for the two new faces together.", "The slab is bare and stoichiometric. A learned potential (PET-OMat) chose its cut and starting positions, from which r²SCAN+rVV10 relaxed it, with its middle held.", "The values leave out spin–orbit coupling."], "caution": "Some of these results are doubtful; see the notes after them.", "values": {"surface_energy_J_per_m2": null, "work_function_eV": null}, "structure": {"cell": {"a": 11.08, "b": 6.756, "c": 6.626, "beta": 122.22}, "sites": [["Ge", "4e", 0, -0.0011, 0.25], ["Te", "8f", 0.1389, 0.2271, 0.6222]], "relaxed_in": "r²SCAN+rVV10", "starting_structure": "a calculated one from the Alexandria database", "slab": {"atoms": 36, "thickness_A": 16.8, "surface_cell": {"a": 6.76, "b": 11.08, "gamma": 90.0}}}, "ground_state": {"method": "r²SCAN+rVV10", "program": "dft", "energy_above_hull_meV_per_atom": 60, "magnetic_order": "none"}, "notes_on_the_results": {"notes": ["More than 3.5 Å below the face, neighbouring atoms move 1.2 Å against each other as the slab relaxes, so it may no longer be a piece of this crystal. So its figures are unreliable, and none is given as a value.", "The remaining notes are on the crystal's structure and ground state.", "Another structure of this formula, one built by analogy with a form of GeSe₂, in space group I-42d, whose strongest bonds, judged by their lengths, form a three-dimensional network, lies 35 meV per atom below the crystal."], "on_the_method": {"known_error": "None applies, since it gives no value."}}, "run_times": {"this_property": ["The learned potential PET-OMat, first guess at the structure, which DFT may not use (6 atoms): 9 s on 4 vCPUs (Intel Xeon).", "The learned potential PET-OMat, screening and relaxations of candidate slabs, 3 runs (at most 112 atoms): from 45 s (1 face) to 3.0 min (13 faces) on 16 vCPUs (AMD EPYC), summing to 4.9 min.", "r²SCAN+rVV10 relaxation in a fixed cell, 5 runs (cell with vacuum): from 24 s (18 atoms, 36 k-points, 5 steps) to 5.5 min (36 atoms, 24 k-points, 10 steps) on 16 vCPUs, summing to 11 min.", "r²SCAN+rVV10 single point, 10 runs: from 13 s (6 atoms, 972 k-points) to 2.1 min (36 atoms, 40 k-points, cell with vacuum) on 16 vCPUs, summing to 7.9 min.", "r²SCAN+rVV10 single point with band energies, 2 runs (18 atoms, cell with vacuum): 62 s (72 k-points, bands at 16 k-points) and 99 s (81 k-points, bands at 20 k-points) on 16 vCPUs (Intel Xeon).", "Together these used 7.0 vCPU-hours.", "These runs were for 5 cuts of its faces together."]}}